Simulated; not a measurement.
{"formula": "KTlSr2Cl6", "space_group": "R3", "property": "relaxed structure and formation energy", "method": {"name": "r²SCAN+rVV10", "program": "our DFT code"}, "notes": ["A learned potential took the relaxation's first steps, and DFT finished it. No distortion of lower symmetry was looked for, except any that an order of spins or orbitals brings, so the crystal may be unstable against one.", "The values with spin–orbit coupling rest on a further run, with no atom moved. All the others leave it out. In our tests on six compounds, our DFT code and VASP differed by 0.01 eV per atom on average in the coupling's effect on the formation energy.", "The hull is built from a list of measured and predicted phases of these elements, in the same method. Most of those were relaxed by a learned potential and then loosely by DFT, which in a few left the potential's cell as it was.", "Without spin–orbit coupling, which lowers free atoms of Tl, Pb, Bi and Po, the cohesive energy is too high.", "A label such as Sr1 counts that element's sites, in the structure's order.", "Our list of phases has no other structure of this formula, so none was compared.", "Without spin–orbit coupling, the gap in r²SCAN+rVV10 of a halide of Tl or Pb is typically about 10% too narrow.", "With spin–orbit coupling a gap in r²SCAN+rVV10 is usually too narrow, so it needn't be nearer the real one than the gap without."], "values": {"formation_energy_eV_per_atom": -2.408, "energy_above_hull_meV_per_atom": 63, "cohesive_energy_eV_per_atom": 3.91, "band_gap_eV": 4.83, "gap_is_direct": true, "least_direct_gap_eV": 4.83, "density_g_per_cm3": 3.21, "volume_Å3_per_atom": 32.66, "magnetic_order": "none", "formation_energy_with_spin_orbit_eV_per_atom": -2.389, "band_gap_with_spin_orbit_eV": 4.54, "least_direct_gap_with_spin_orbit_eV": 4.54, "dimensions_of_bonding": 3, "is_polar": true, "nearest_neighbours_Å": {"Sr–Cl": 2.85, "K–Cl": 3.1, "Tl–Cl": 3.17}, "neighbours": {"K": "6 Cl (3 at 3.10 and 3 at 3.22 Å)", "Tl": "6 Cl (3 at 3.17 and 3 at 3.27 Å)", "Sr1": "6 Cl (3 at 2.86 and 3 at 2.89 Å) [SrCl₆ octahedron, angles 84 to 100°]", "Sr2": "6 Cl (3 at 2.85 and 3 at 2.89 Å) [SrCl₆ octahedron, angles 85 to 99°]", "Cl1": "2 Sr at 2.86 and 2.89 Å, 1 K at 3.10 Å and 1 Tl at 3.27 Å", "Cl2": "2 Sr at 2.85 and 2.89 Å, 1 Tl at 3.17 Å and 1 K at 3.22 Å"}, "lowest_mixture_of_other_formulas": [{"formula": "KSr2Cl5", "space_group": "P2_1/c", "share_of_atoms": 0.8, "formation_energy_eV_per_atom": -2.785, "structure_is_from": "the Materials Project"}, {"formula": "TlCl", "space_group": "Pm-3m", "share_of_atoms": 0.2, "formation_energy_eV_per_atom": -1.214, "structure_is_from": "the Materials Project"}], "energy_above_that_mixture_meV_per_atom": 63}, "structure": {"cell": {"a": 7.703, "c": 19.066}, "sites": [["K", "3a", 0, 0, 0], ["Tl", "3a", 0, 0, 0.4962], ["Sr", "3a", 0, 0, 0.2183], ["Sr", "3a", 0, 0, 0.7162], ["Cl", "9b", 0.0639, 0.3567, 0.2874], ["Cl", "9b", 0.0754, 0.7207, 0.7886]], "relaxed_in": "r²SCAN+rVV10", "before_relaxation": {"source": "a calculated one from the Alexandria database", "space_group": "R3", "cell": {"a": 7.771, "c": 19.843}, "sites": [["K", "3a", 0, 0, 0], ["Tl", "3a", 0, 0, 0.4985], ["Sr", "3a", 0, 0, 0.2138], ["Sr", "3a", 0, 0, 0.7128], ["Cl", "9b", 0.066, 0.3526, 0.2861], ["Cl", "9b", 0.0758, 0.7238, 0.7863]]}}, "notes_on_the_results": {"notes": ["Through its 6 Cl, Tl shares a face with 1 Sr, edges with 3 Sr, and corners with 3 Sr. Through its 6 Cl, Sr1 shares edges with 3 Tl, and corners with 6 Sr (Sr–Cl–Sr 142 to 146°). Through its 6 Cl, Sr2 shares a face with 1 Tl, and corners with 3 Tl and 6 Sr (Sr–Cl–Sr 142 to 146°). That count leaves out K.", "The formation energy is relative to bcc K, hcp Tl, fcc Sr (ferromagnetic in r²SCAN+rVV10, unlike the real metal; the moments lower that metal by about 8 meV per Sr atom) and Cl₂ molecules.", "No moments survive from a start with parallel spins.", "The band gap is direct, at the zone-boundary point k = (0, 0, 1.5). Here k is in the reciprocal axes of the conventional cell."], "on_the_method": {"known_error": "On compounds with a large volume per atom in our tests, it missed measured formation enthalpies by 0.06 eV per atom and volumes by 1.7% on average. Its competing phases and elements may have used any of our builds. Put on one zero, their energies agreed within 0.13 meV per atom in nine of ten, but about one magnetic run in fifty ended in another state."}}, "run_times": {"relaxation_and_ground_state": ["The learned potential PET-MAD, first guess at the structure, which DFT may not use (10 atoms): 10 s on 4 vCPUs (Intel Xeon).", "Our DFT code, r²SCAN+rVV10 single point, 2 runs (10 atoms): 7 s (25 k-points) and 8 s (3×3×3 k-mesh, spin-polarised) on 4 vCPUs.", "Our DFT code, r²SCAN+rVV10 relaxation (10 atoms, 3×3×3 k-mesh, 5 steps): 17 s on 4 vCPUs (Intel Xeon).", "Our DFT code, r²SCAN+rVV10 relaxation (10 atoms, 5×5×5 k-mesh, 2 steps): 11 s on 16 vCPUs (Intel Xeon).", "Our DFT code, r²SCAN+rVV10 single point with band energies (10 atoms, 3×3×3 k-mesh, bands at 47 k-points): 19 s on 16 vCPUs (Intel Xeon).", "Our DFT code, r²SCAN+rVV10 single point with band energies (10 atoms, 3×3×3 k-mesh, bands at 3 k-points): 7 s on 4 vCPUs (Intel Xeon).", "Our DFT code, r²SCAN+rVV10+SOC single point with band energies, 2 runs (10 atoms, 25 k-points): 7 s (bands at 7 k-points) and 35 s (with a search for the band edges over many further k-points) on 16 vCPUs (Intel Xeon).", "Together these used 22 vCPU-minutes."]}}